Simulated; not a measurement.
{"formula": "SmCuPb", "space_group": "P6_3mc", "property": "electric field gradients and quadrupole couplings", "method": {"name": "r²SCAN", "program": "our DFT code", "known_error": "In our tests on 74 crystals, 83 quadrupole couplings of various elements lay typically 10% from the measured ones, and within 25% four times in five, though small ones can be far off."}, "notes": ["The gradients are for atoms at rest. Vzz is the tensor's principal value of largest size. A coupling is the size of eQVzz/h, for the isotope's tabulated quadrupole moment Q (Stone, IAEA, INDC(NDS)-0833, 2021).", "Spin–orbit coupling is left out, which can move the gradients at and beside Pb. In our tests it moved some heavy elements' by next to nothing, and Bi's in Bi₂Se₃ by over half.", "We haven't compared a gradient at Pb with measurement, so the known error doesn't cover it.", "In our tests on five metals of lanthanides with 4f in the core, each relaxed in both codes, our DFT code's and VASP's gradients at atoms other than the lanthanide and Pt differed by up to a quarter, and small ones and their asymmetries by more.", "Any hyperfine field from the 4f moments of Sm is left out.", "The remaining notes are on the crystal's structure and ground state.", "A real form can lie above another if it is made at high pressure or temperature. DFT can also misrank two forms, as r²SCAN puts rutile above anatase, and hcp Co above bcc.", "Sm is calculated as trivalent, with its 4f electrons held in the core, so their moment and levels are left out. Its PAW file is pslibrary's, regenerated with an added f projector that was set by agreement with VASP.", "The ground state's values with spin–orbit coupling are our DFT code's without it, plus the changes that VASP finds in r²SCAN, since our DFT code can't add it with our PAW files that hold 4f electrons in the core."], "caution": "Some of these results are doubtful; see the notes after them.", "structure": {"cell": {"a": 4.624, "c": 7.539}, "sites": [["Sm", "2a", 0, 0, 0], ["Cu", "2b", "1/3", "2/3", 0.1762], ["Pb", "2b", "1/3", "2/3", 0.7695]], "relaxed_in": "r²SCAN", "starting_structure": "a calculated one from the Materials Project"}, "values": {"sites": {"Sm": {"Vzz_1e21_V_per_m2": null}, "Cu": {"Vzz_1e21_V_per_m2": 0.38, "asymmetry": 0.0, "Vzz_axis": "along c (towards a neighbouring Pb)", "isotope": "63Cu", "quadrupole_coupling_size_MHz": 2.01, "highest_NQR_line_MHz": 1.01}, "Pb": {"Vzz_1e21_V_per_m2": 16.7, "asymmetry": 0.0}}}, "ground_state": {"method": "r²SCAN", "program": "our DFT code", "energy_above_hull_meV_per_atom": 26, "magnetic_order_without_4f_moments": "none"}, "notes_on_the_results": {"notes": ["In 10²¹ V/m², Vzz comes out as −2.37 (asymmetry 0.00) at Sm. That isn't given as a value, since the 4f electrons are frozen as a round shell, which leaves out their own gradient.", "By Löwdin's projections, Cu's d orbitals hold 9.74 electrons, and dxy + dx²−y² − (dxz + dyz)/2 − dz² is −0.04, with z along the axis of Vzz. These counts move charge from anions to cations, so they compare only between sites with like neighbours, and to about 0.03 electron. A positive imbalance makes Vzz more positive, but uneven p orbitals, which aren't counted, often outweigh it.", "At Pb, a coarser mesh of k-points may change the gradient by up to a quarter, or by 0.04 × 10²¹ V/m² where it is small.", "The remaining notes are on the crystal's structure and ground state.", "The crystal lies 26 meV per atom above another structure of this formula, one from OQMD in space group F-43m."]}, "run_times": {"this_property": ["Our DFT code, r²SCAN single point with electric field gradients, 2 runs (6 atoms): 29 s (1,764 k-points) and 46 s (3,300 k-points) on 4 vCPUs (AMD EPYC).", "Our DFT code, r²SCAN single point (6 atoms, 847 k-points): 26 s on 4 vCPUs (AMD EPYC).", "Together these used 6.7 vCPU-minutes."]}}